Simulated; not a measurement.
{"formula": "BaMgO2", "space_group": "P4/nmm", "property": "elastic stiffness", "method": {"name": "r²SCAN, from the stresses under strains of about 1% with the atoms relaxed, at 0 K", "program": "dft", "known_error": "In our tests of r²SCAN on semiconductors and insulators without moments, the bulk modulus was typically 6% from the measured one (167 crystals), and the shear modulus 4%, mostly too high (57)."}, "notes": ["The constants are the independent ones, in Voigt's notation, with x along a and y in the plane of a and b.", "The remaining notes are on the crystal's structure and ground state.", "The gap in r²SCAN is typically 20 to 30% too narrow, by our tests."], "caution": "Some of these results are doubtful; see the notes after them.", "structure": {"origin_choice": 2, "cell": {"a": 3.935, "c": 7.799}, "sites": [["Ba", "2c", 0.25, 0.25, 0.3227], ["Mg", "2c", 0.25, 0.25, 0.921], ["O", "2a", 0.75, 0.25, 0], ["O", "2c", 0.25, 0.25, 0.6609]], "relaxed_in": "r²SCAN", "starting_structure": "a calculated one from the Alexandria database"}, "values": {"bulk_modulus_GPa": null, "shear_modulus_GPa": null, "young_modulus_GPa": null, "poisson_ratio": null, "elastically_stable": false, "elastic_constants_GPa": {"C11": 119, "C12": 162, "C13": 44.2, "C33": 170, "C44": 41.1, "C66": 103}, "density_g_per_cm3": 5.32}, "ground_state": {"method": "r²SCAN", "program": "dft", "energy_above_hull_meV_per_atom": 35, "magnetic_order": "none"}, "notes_on_the_results": {"notes": ["The crystal is mechanically unstable, and has no moduli: a strain in the proportions ε₁ = 1, ε₂ = −1 lowers its energy."]}, "run_times": {"this_property": ["r²SCAN relaxation in a fixed cell for the elastic constants, 5 runs (8 atoms, 144 k-points): from 5 s (2 steps) to 16 s (4 steps) on 4 vCPUs (AMD EPYC), summing to 56 s."]}}